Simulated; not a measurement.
{"formula": "Mg2AuGe", "space_group": "P4/mmm", "property": "optical response and colour of a metal", "method": {"name": "r²SCAN", "program": "dft", "known_error": "In our tests on 21 metals, its reflectance near 633 nm missed the measured one by 4 percentage points in the median, but by 19 to 28 in copper, TiN and AuAl₂, and in an earlier test by 38 in VN."}, "notes": ["The spectrum is that of independent particles, without local fields or spin–orbit coupling. The free electrons' damping isn't calculated, but taken as 0.1 eV. The transitions between bands are smeared by 0.1 eV, and their lifetimes, which would smooth peaks and dips, are left out.", "A reflectance is a flat surface's at normal incidence, and the colour is that of its mirror reflection in daylight. They and ε are means over polarisations. The film is free-standing and has that mean ε, and the sunlight is AM1.5G. The sphere is far smaller than the wavelength, and a value for a range is a mean over photon energy. The dip is the lowest clear local minimum from 390 to 750 nm, and its place is only rough.", "r²SCAN puts the filled d bands of Au too high, so any transitions from them begin too low, in a true metal by some tenths of an eV.", "The lowest plasmon is taken as the first energy at which ε₁ rises through zero with an ε₂ under 2, or under 5 if that zero is sharp. The strongest peak of energy loss can lie far higher. Over 8 eV ε₁ often grazes zero, so the plasmon can be many eV wide, and another zero could have counted. Its energy hasn't been tested against measurement."], "caution": "The crystal's structure or ground state is in some doubt; see the notes after the results.", "structure": {"cell": {"a": 4.321, "c": 3.837}, "sites": [["Mg", "2e", 0, 0.5, 0.5], ["Au", "1a", 0, 0, 0], ["Ge", "1c", 0.5, 0.5, 0]], "relaxed_in": "r²SCAN", "starting_structure": "a calculated one from the Alexandria database"}, "values": {"unscreened_plasma_energy_of_free_electrons_eV": 8.91, "polarisation_of_plasmon_and_onset": "none, as they are those of the mean ε", "lowest_plasmon_eV": 14.11, "interband_onset_eV": null, "reflectance_percent": {"450 nm": 59, "550 nm": 82, "633 nm": 88, "650 nm": 88}, "permittivity_at_633_nm": {"ε1": -23, "ε2": 9.3}, "dip_in_reflectance": {"wavelength_nm": 420, "reflectance_percent": 50}, "interband_ε2": {"0.5 eV": 37, "0.75 eV": 16, "1 eV": 18, "1.25 eV": 30, "1.5 eV": 23, "2 eV": 7.9, "3 eV": 8.0, "5 eV": 3.9}, "plasmonic_quality_−ε1/ε2_at_633_nm": 2.5, "colour_CIELAB": {"L*": 92, "a*": -2, "b*": 17, "C*": 17}, "sunlight_absorbed_by_an_opaque_piece_percent": 18, "daylight_through_a_10_nm_film_percent": 33, "width_of_hyperbolic_range_eV": 0.0, "absorption_of_a_small_sphere_in_water_um2_per_um3": {"400 to 700 nm": 20, "700 to 1350 nm": 1.5}, "mean_interband_ε2_from_800_to_2500_nm": 24}, "ground_state": {"method": "r²SCAN", "program": "dft", "energy_above_hull_meV_per_atom": 125, "magnetic_order": "none"}, "notes_on_the_results": {"notes": ["The free electrons' plasma energy is 8.91 eV (8.9 across c and 9.0 along c). With the transitions between bands, the lowest plasmon lies at 14.11 eV, where the mean ε₁ rises through zero and ε₂, with the free electrons' part, is 0.67. By axis, the lowest plasmons are: none under 8 eV across c and 2.81 eV along c.", "Up to 8 eV, the mean ε₂ of the transitions between bands has local peaks of 32 at 1.3 eV and 11 at 3.4 eV. It is already over 1 at 0.3 eV, the lowest energy that is looked at, so no onset is given. A clear window, in which it stays under 1 just above the plasmon, is looked for only where the plasmon lies under 5 eV.", "At 633 nm, depending on the polarisation, it reflects 85% across c and 93% along c, a contrast of 8 points.", "Between 0.5 and 5 eV, a small sphere of it in water absorbs with its most prominent peak at 2.65 eV, where its cross-section for each volume is 55 μm² per μm³ and ε is −3.4 + 2.2i for the polarisation that absorbs most. By 5 eV that cross-section has risen further, to 131. The sphere's plasmon needs ε₁ near −3.5 and a small ε₂.", "From 2.81 eV to 3.41 eV, ε₁ is negative for one polarisation and positive for another. But to count as hyperbolic it has to be larger in size than ε₂ in both, and no such range is 0.05 eV wide. Within that stretch it comes nearest at 2.96 eV, where ε is −8.1 + 9.2i across c and 3.4 + 4.9i along c.", "The remaining notes are on the crystal's structure and ground state.", "Started from a learned potential's guess instead, DFT relaxes the crystal into another form, with space group P4/mmm and 18.03 Å³ per atom, which is 8 meV per atom lower, and which the energy above the hull doesn't count."]}, "run_times": {"this_property": ["r²SCAN single point with independent-particle optics (4 atoms, 784 k-points, 392-point k-mesh for the optics, 50 bands, k·p interpolation between the k-points): 23 s on 4 vCPUs (Intel Xeon)."]}}